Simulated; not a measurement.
{"formula": "Cr7Se8", "space_group": "C2/m", "property": "magnetic moments under pressure", "method": {"name": "r²SCAN, from cells of slightly less and more volume with the shape and atoms relaxed, at 0 K", "program": "dft", "known_error": "In our tests of r²SCAN on three strongly magnetic metals, the net moment's fall with pressure was within 12% of the measured one in two of them, but three times too small in YFe₂, and in 29 crystals whose d ln m/d ln V was 1 or more, another meta-GGA found no magnetic order in half, and typically differed by a factor of two in the rest."}, "notes": ["r²SCAN can give V, Cr or Mn moments that are too large, or that the real metal lacks, and may then make it far too soft. In one test, on ten metals in which a third or more of the atoms were of those elements and had at least 1 μB, three bulk moduli were 24 to 43% below the measured ones, and the rest within 18%.", "The remaining notes are on the crystal's structure and ground state.", "Without a U, r²SCAN can turn an insulating sulfide or selenide with moments into a metal, as r²SCAN did GaV₄S₈ in our tests, though most such metals had no gap in HSE06 either.", "r²SCAN can give a metal moments that are too large, or that the real one lacks, and can choose the wrong order.", "r²SCAN's large moments on Cr made several metals' volumes over 5% too large in our tests.", "r²SCAN puts the magnetic metals Cr, Fe and Co too low in energy beside many of their compounds, so this crystal's energy above the hull may be too high."], "caution": "The crystal's structure or ground state is in some doubt; see the notes after the results.", "structure": {"cell": {"a": 12.222, "b": 7.474, "c": 8.829, "beta": 133.06}, "sites": [["Cr", "2a", 0, 0, 0], ["Cr", "4f", 0.25, 0.25, 0.5], ["Cr", "4h", 0, 0.2678, 0.5], ["Cr", "4i", 0.2647, 0, 0.0073], ["Se", "4i", 0.0349, 0, 0.3317], ["Se", "4i", 0.4522, 0, 0.6666], ["Se", "8j", 0.2162, 0.2428, 0.1693]], "relaxed_in": "r²SCAN", "starting_structure": "a measured one from the Crystallography Open Database"}, "values": {"log_moment_slope_with_log_volume": 0.3, "hydrostatic_bulk_modulus_GPa": 77.6}, "ground_state": {"method": "r²SCAN", "program": "dft", "energy_above_hull_meV_per_atom": 9, "magnetic_order": "ferromagnetic"}, "notes_on_the_results": {"notes": ["With 2% less and more volume (steps of 0.02 in ln V), and the shape and atoms relaxed, in the same magnetic order, the pressure changes by +1.63 and −1.48 GPa, which is a bulk modulus of 77.6 GPa. Each 1% of volume changes a by 0.32%, b by 0.33% and c by 0.32%, and the angles too.", "The integral of the spin density's size, which is 1.90 μB per atom, changes by −0.59% when squeezed and by +0.59% when stretched, so d ln m/d ln V is 0.30. The net moment doesn't change.", "The remaining notes are on the crystal's structure and ground state.", "Its volume ends 5% larger than in the measured structure from which it began, which is beyond the usual error."]}, "run_times": {"this_property": ["r²SCAN relaxation in a fixed cell, 7 runs (15 atoms, 7×7×7 k-mesh, spin-polarised): from 77 s (2 steps) to 2.8 min (4 steps) on 16 vCPUs (AMD EPYC), summing to 13 min."]}}